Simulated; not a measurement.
{"formula": "CsAgPaTe3", "space_group": "P2_1/m", "property": "refractive index and optical absorption", "method": {"name": "r²SCAN+rVV10 by independent particles, moved to HSE06's gap, without excitons, local fields, phonons or spin–orbit coupling", "program": "dft", "known_error": "We have no test on magnets, and in our tests on 54 other crystals with direct gaps over 1.2 eV, it missed the refractive index measured below the gap by 3% on average."}, "notes": ["Spin–orbit coupling, which is left out, splits a partly filled f shell, and may change the gap and this spectrum markedly.", "The onsets share the error of HSE06's gap. We have no test on such magnets, and in our tests on four magnetic dioxides of actinides HSE06 missed the measured gap by 0.3 eV on average.", "The remaining notes are on the crystal's structure and ground state.", "Few compounds of Pa have been made, so a missing competing phase is likelier than usual.", "A partly filled 5f shell has several states in r²SCAN, and a calculation can end in one that is up to 0.1 eV per atom above the lowest, with another gap and another ranking of the magnetic orders.", "With moments on an open 5f shell, the gap in r²SCAN+rVV10 was typically one to two thirds of HSE06's in our tests, both without spin–orbit coupling, which may narrow them.", "With spin–orbit coupling a gap in r²SCAN+rVV10 is usually too narrow, so it needn't be nearer the real one than the gap without.", "r²SCAN+rVV10 can choose the wrong magnetic order, or give one to a crystal that really has none."], "caution": "Some of these results are doubtful; see the notes after them.", "structure": {"cell": {"a": 9.955, "b": 4.533, "c": 10.777, "beta": 111.01}, "sites": [["Cs", "2e", 0.2225, 0.25, 0.2607], ["Ag", "2e", 0.0797, 0.25, 0.5929], ["Pa", "2e", 0.6888, 0.25, 0.1589], ["Te", "2e", 0.112, 0.25, 0.8668], ["Te", "2e", 0.5318, 0.25, 0.8486], ["Te", "2e", 0.771, 0.25, 0.4558]], "relaxed_in": "r²SCAN+rVV10", "starting_structure": "a calculated one from the Alexandria database"}, "values": {"refractive_index_at_long_wavelengths": 2.53, "electronic_permittivity": 6.42, "refractive_index_at_589_nm": 2.77, "refractive_index_at_589_nm_by_polarisation": {"at 28° from a": 2.57, "at 4° from b": 2.81, "at 49° from c": 2.92}, "birefringence_at_long_wavelengths": 0.223, "birefringence_at_589_nm": 0.347, "abbe_number": null, "onset_of_direct_absorption_at_1_per_μm_eV": 1.69, "onset_above_band_gap_eV": 0.21, "onset_of_direct_absorption_at_10_per_μm_eV": 2.94, "direct_absorption_at_589_nm_per_μm": 1.2, "efficiency_of_an_ideal_solar_cell_0.5_μm_thick_by_direct_absorption_percent": 23.6}, "ground_state": {"method": "r²SCAN+rVV10", "program": "dft", "energy_above_hull_meV_per_atom": 3, "magnetic_order": "antiferromagnetic"}, "notes_on_the_results": {"notes": ["Every transition is moved up by 0.77 eV, which makes the least direct gap 1.51 eV, as in HSE06. The band gap in HSE06 is 1.48 eV, and without phonons nothing is absorbed between the two.", "The transition across r²SCAN+rVV10's least direct gap is forbidden or nearly so: its Kane energy 2|p|²/m is under 0.01 eV. The first transition at that point whose mean Kane energy is 1 eV or more lies 2.44 eV higher.", "Some polarisation reaches 1 per μm at 1.52 eV, and at 2.40 eV all of them do, a spread of 0.88 eV. The first polarisation lies at 57° from b and the last at 27° from a, 78° apart. In between, the strongest absorption falls back to 1.7 per μm, at 1.63 eV.", "Up to 9 eV, the mean ε₂, smoothed by 0.1 eV, has peaks of 7.8 at 3.8 eV and 7.4 at 6.4 eV.", "Light of 589 nm lies above the direct gap, so the index there is the real part of a complex one, which we haven't tested and which can change fast with the wavelength. The mean index rises by 0.2709 from 656 to 486 nm, for an Abbe number of 6.6, which doesn't count, since the crystal absorbs at or near those wavelengths.", "Sunlight (AM1.5G) offers 29.8 mA/cm² above the band gap of 1.48 eV, of which a film 500 nm thick on a mirror, with no reflection at its front, absorbs 21.9. With only the radiative loss of a perfect absorber with that gap, a film's efficiency would be 23.6%. That is as uncertain as the absorption near the edge.", "The shift exceeds the gap that it corrects, so the strength of the absorption near the edge is uncertain. Where that absorption is strong, the index is uncertain too, even at long wavelengths. In a magnet one shift for all transitions is crude, and those within an ion's own shell, which colour many such crystals, are missing. With Pa, spin–orbit coupling could lower the edge by anything from almost nothing to about 1.2 eV, and no value from this spectrum is corrected for that. If p, d or f levels of Pa and Te form a band edge, spin–orbit coupling mixes them, which can brighten a weak or forbidden transition, though not one that parity forbids, and can shrink the spread between polarisations. r²SCAN+rVV10 misplaces the f levels of Pa, so the transitions from or to them are unreliable.", "The remaining notes are on the crystal's structure and ground state.", "The ground state's moments on protactinium are the spins alone, without the orbital moments that spin–orbit coupling brings. The real moments on protactinium, and their order, may be quite different, or they may vanish.", "The ground state's band edges weren't searched for again with spin–orbit coupling, so its gap with that may be too wide."]}, "run_times": {"this_property": ["HSE06 single point with band energies, 2 runs (24 atoms, 8 k-points, bands at 6 k-points, spin-polarised): 28 to 67 min each on 32 vCPUs.", "PBEsol+U single point, 2 runs (24 atoms, 4 k-points, spin-polarised): 62 s to 12 min each on 4 vCPUs (Intel Xeon).", "PBEsol+U search for the lowest filling of the orbitals (24 atoms, 4 k-points, spin-polarised, light settings): 8.1 min on 4 vCPUs (Intel Xeon).", "r²SCAN+rVV10 single point with independent-particle optics, with its SCF unconverged, 2 runs (24 atoms, 48 k-points, spin-polarised): 11 min (200 empty bands) and 24 min (1 k-point for the optics, 89 empty bands) on 16 vCPUs.", "r²SCAN+rVV10 single point with independent-particle optics, 2 runs (24 atoms, 48 k-points, spin-polarised): 24 min (1 k-point for the optics, 89 empty bands) and 2.2 h (200 empty bands, k·p interpolation between the k-points) on 32 vCPUs (Intel Xeon).", "Together these used 143 vCPU-hours."]}}